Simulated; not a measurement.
{"formula": "Sn6SiO8", "space_group": "P6_3mc", "property": "spin–orbit splittings at the band edges", "method": {"name": "r²SCAN with spin–orbit coupling", "program": "dft", "known_error": "In our tests on 11 semiconductors with no atom heavier than tellurium, r²SCAN's split-off energies were typically 5% under the measured ones (in Carrier and Wei, arXiv:cond-mat/0403409), while its gaps are usually too narrow, and its spin splittings have had only one test against measurement (Sakano et al., arXiv:1205.3005)."}, "notes": ["The bands, and so the gap, were made self-consistent with spin–orbit coupling, with no atom moved.", "The remaining notes are on the crystal's structure and ground state.", "The gap in r²SCAN is typically 20 to 30% too narrow, by our tests."], "values": {"r²SCAN_gap_without_the_coupling_eV": 2.09, "r²SCAN_gap_with_the_coupling_eV": 2.07, "valence_top_at": "Γ", "conduction_bottom_at": "M", "valence_spin_splitting_meV": 0, "valence_spin_splitting_coefficient_α_eV_Å": "under 0.05", "conduction_spin_splitting_meV": 0, "conduction_spin_splitting_coefficient_α_eV_Å": "under 0.05"}, "structure": {"cell": {"a": 7.321, "c": 11.847}, "sites": [["Sn", "6c", 0.1723, 0.8277, 0], ["Sn", "6c", 0.4941, 0.5059, 0.2424], ["Si", "2b", "1/3", "2/3", 0.499], ["O", "2b", "1/3", "2/3", 0.3601], ["O", "2b", "1/3", "2/3", 0.9782], ["O", "6c", 0.1933, 0.8067, 0.1744], ["O", "6c", 0.4559, 0.5441, 0.546]], "relaxed_in": "r²SCAN", "starting_structure": "a measured one from the Crystallography Open Database"}, "ground_state": {"method": "r²SCAN", "program": "dft", "energy_above_hull_meV_per_atom": 45, "magnetic_order": "none"}, "notes_on_the_results": {"notes": ["Without the coupling, neither edge is a threefold level that lies clear of the other bands, so no split-off energy is given.", "Spins at the valence edge: the band's two branches lie within 1 meV of each other. Near Γ they have no splitting that is linear in k, or one with a coefficient under 0.05 eV Å.", "Spins at the conduction edge: the band's two branches lie within 1 meV of each other. Near M they have no splitting that is linear in k, or one with a coefficient under 0.05 eV Å."]}, "run_times": {"this_property": ["r²SCAN+SOC single point with band energies (30 atoms, 32 k-points, with a search for the band edges): 15 min on 16 vCPUs (AMD EPYC)."]}}